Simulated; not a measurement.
{"formula": "Y2Ti2O5S2", "space_group": "I4/mmm", "property": "Bader charges", "method": {"name": "r²SCAN, with Bader's analysis of the density", "program": "our DFT code", "known_error": "In our tests on over 100 crystals, our DFT code's and VASP's mean charges of an element differed by 0.01 e in the median, and by about 0.3 e at most, in perchlorates, where our DFT code's match a calculation with all the electrons."}, "notes": ["Sites are numbered by element in the order of the structure's list, and are given only where an element's atoms differ by 0.05 e or more.", "A Bader charge is not an oxidation state: in a salt it's usually smaller, and in an alloy it also counts how the atoms share the space.", "Our own script averages the atoms' charges, and gives any maximum of the density on a bond between two like atoms of a non-metal or metalloid to those atoms.", "The remaining notes are on the crystal's structure and ground state.", "The gap in r²SCAN is typically 20 to 30% too narrow, by our tests."], "values": {"mean_charges_e": {"Y": 2.13, "Ti": 2.33, "O": -1.25, "S": -1.33}, "charges_of_unlike_sites_e": {"O1": -1.1, "O2": -1.29}, "mean_basin_volumes_Å3": {"Y": 12.7, "Ti": 7.3, "O": 14.6, "S": 23.9}}, "structure": {"cell": {"a": 3.77, "c": 22.965}, "sites": [["Y", "4e", 0, 0, 0.3339], ["Ti", "4e", 0, 0, 0.0783], ["O", "2a", 0, 0, 0], ["O", "8g", 0, 0.5, 0.0991], ["S", "4e", 0, 0, 0.2047]], "relaxed_in": "r²SCAN", "starting_structure": "a calculated one from the Materials Project"}, "ground_state": {"method": "r²SCAN", "program": "our DFT code", "energy_above_hull_meV_per_atom": 0, "magnetic_order": "none"}, "run_times": {"this_property": ["Our DFT code, r²SCAN single point with Bader charges (11 atoms, 256 k-points): 14 s on 4 vCPUs (AMD EPYC)."]}}